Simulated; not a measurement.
{"formula": "Mg2Rh4InSn", "space_group": "P4/mmm", "property": "electric field gradients and quadrupole couplings", "method": {"name": "r²SCAN", "program": "dft", "known_error": "In our tests on 74 crystals, 83 quadrupole couplings of various elements lay typically 10% from the measured ones, and within 25% four times in five, though small ones can be far off."}, "notes": ["The gradients are for atoms at rest. Vzz is the tensor's principal value of largest size. A coupling is the size of eQVzz/h, for the isotope's tabulated quadrupole moment Q (Stone, IAEA, INDC(NDS)-0833, 2021). A site's number counts its element's sites in the structure's order.", "Spin–orbit coupling is left out, which can move the gradients at and beside In and Sn. In our tests it moved some heavy elements' by next to nothing, and Bi's in Bi₂Se₃ by over half."], "caution": "Some of these results are doubtful; see the notes after them.", "values": {"sites": {"Mg1": {"Vzz_1e21_V_per_m2": -0.24, "asymmetry": 0.0, "isotope": "25Mg", "quadrupole_coupling_size_MHz": 1.14, "highest_NQR_line_MHz": 0.342}, "Mg2": {"Vzz_1e21_V_per_m2": 0.24, "asymmetry": 0.0, "isotope": "25Mg", "quadrupole_coupling_size_MHz": 1.16, "highest_NQR_line_MHz": 0.348}, "Rh": {"Vzz_1e21_V_per_m2": -1.03, "asymmetry": 0.97}, "In": {"Vzz_1e21_V_per_m2": -0.22, "asymmetry": 0.0, "Vzz_axis": "along c", "isotope": "115In", "quadrupole_coupling_size_MHz": 4.15, "highest_NQR_line_MHz": 0.692}, "Sn": {"Vzz_1e21_V_per_m2": 0.28, "asymmetry": 0.0}}}, "structure": {"cell": {"a": 4.444, "c": 6.287}, "sites": [["Mg", "1a", 0, 0, 0], ["Mg", "1d", 0.5, 0.5, 0.5], ["Rh", "4i", 0, 0.5, 0.2461], ["In", "1b", 0, 0, 0.5], ["Sn", "1c", 0.5, 0.5, 0]], "relaxed_in": "r²SCAN", "starting_structure": "a calculated one from the Open Quantum Materials Database"}, "ground_state": {"method": "r²SCAN", "program": "dft", "energy_above_hull_meV_per_atom": 0, "magnetic_order": "none"}, "notes_on_the_results": {"notes": ["At In, a coarser mesh of k-points changes the gradient by 8%.", "By Löwdin's projections, In's p orbital along the axis of Vzz holds 0.84 electrons, and the two across it 0.84 each on average. These counts move charge from anions to cations, so they compare only between sites with like neighbours, and to about 0.03 electron. In our tests an imbalance of under 0.2 electron followed the gradient poorly.", "At Mg1, Mg2, Rh and Sn, a coarser mesh of k-points may change the gradient by up to a quarter, or by 0.04 × 10²¹ V/m² where it is small.", "Where the asymmetry is near 1, Vzz's sign and axis say little."]}, "run_times": {"this_property": ["r²SCAN single point with electric field gradients (8 atoms, 3,042 k-points): 13 s on 16 vCPUs (AMD EPYC).", "r²SCAN single point with electric field gradients (8 atoms, 1,372 k-points): 25 s on 4 vCPUs (AMD EPYC).", "r²SCAN single point (8 atoms, 720 k-points): 18 s on 4 vCPUs (Intel Xeon).", "Together these used 6.3 vCPU-minutes."]}}